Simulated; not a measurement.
{"material": "amorphous SiO₂/largely crystalline HfO₂ with an oxide layer of 75% Lu and 25% W", "family": "dipole layers between amorphous silica and largely crystalline hafnia", "design": {"dopant": "W", "codopant": "Lu", "share": 75}, "added_cations_1e14_per_cm2": {"Lu": 5.44, "W": 1.81}, "method": "Learned potentials made this structure. NEP89 quenched the two films, and PET-MAD relaxed them, and then, with every mass set to 25 u, melted the middle of the stack at 5000 K, held it at 3200 K for 4.5 ps, cooled it to 1400 K in 9 ps and then to 100 K, and relaxed it. r²SCAN at 500 eV (PAW, Γ point, dipole correction) then relaxed it for up to 12 steps, towards 0.12 eV/Å. Atoms tagged 0 stayed where the potentials put them, and those tagged 2 moved as one body. The undoped stacks' and crystalline oxides' values were calculated beforehand in the DFT code, with the same PAW files. A threshold shift is the vacuum step of a blank, which is the same stack with a layer of HfO₂, less this stack's.", "check_against_measurements": "This method missed its check: for six elements, differences between mean shifts were 0.32 V off, where 0.25 was allowed and predicting no change gives 0.44. That supports a large change's direction, and not its size. The other quantities are unchecked. No measured shift was compared for Lu. No measured shift was compared for W.", "limits": "There is no silicon channel, gate metal or fixed charge, and the layer was put at the interface by hand. The potentials have no explicit long-range electrostatics. PET-MAD's energies favour large dipoles more than r²SCAN's do, so it probably exaggerates differences between layers. The slab's free faces can set its gap. The melt's height is fixed by an assumed volume for each oxide, which the added thickness mostly repeats.", "note": "This is one small glass. Its step scatters from glass to glass by 0.6 to 1.2 V, depending on the layer, so only the mean of many is a prediction. A state's shares are as the DFT code divides it among the atoms, and another division would give other shares.", "zero_of_the_shifts": "The blank only adds HfO₂ to HfO₂, which should shift nothing, yet its vacuum step lies 0.26 ± 0.05 V from that of the stack with no layer, for an unknown cause. So the zero of these shifts is unsure by about that much, and those from the blank were mostly more negative than the measured ones. This layer's mean shift is negative from the blank and positive from the stack with no layer, so the calculation doesn't show which way it moves a threshold.", "threshold_shift_of_all_cells_V": {"mean": -0.104, "standard_error": 0.07, "cells": 127, "mean_from_the_stack_with_no_layer": 0.164}, "r2SCAN": {"vacuum_step_hafnia_less_silica_eV": -0.609, "slab_gap_eV": 3.457, "highest_filled_state_shares": {"O": 0.95, "Si": 0.0, "Hf": 0.04, "Lu": 0.01, "W": 0.0}, "lowest_empty_state_shares": {"O": 0.39, "Si": 0.0, "Hf": 0.04, "Lu": 0.02, "W": 0.55}, "threshold_shift_V": -1.009, "largest_force_left_eV_per_angstrom": 0.111, "dopants": {"Lu": {"effective_coordination_number": 5.56, "oxygen_bond_angstrom": 2.208, "share_of_its_oxygens_on_Si": 0.31, "share_of_its_oxygens_on_Hf": 0.52}, "W": {"effective_coordination_number": 4.24, "oxygen_bond_angstrom": 1.805, "share_of_its_oxygens_on_Si": 0.11, "share_of_its_oxygens_on_Hf": 0.33}}, "Si_O_Si_bridges": 43, "oxygens_on_one_Si": 10, "O_O_bonds": 0}, "structure_from_the_learned_potentials": {"cell_angstrom": [10.5, 10.5, 30.0], "elements": "O O O O O O Si Si O Si Si O Si Si O O O Si O O O O O Si O Si O O O O O O Si O O Si Si Si O Si O O O O Si O O O Si O O Si Si Si O Si O O O Si O Si O O O Si O O O Si O O O Hf O Hf O O Hf O O O O O Hf Hf O O O O O O Hf O Hf O O O O Hf O O O O O O Hf Hf Hf Hf O O Hf O O O Hf Hf O O O Hf O O O Hf Hf Hf O Hf O O O Hf Hf O O Hf O O O O O Hf O Lu W O O Lu O W O O O Lu Lu O O O Lu Lu O O O O O", "tags": "01001011010111000000111110000110010111011001010100001110001000111111111121122112221212221211211211112221111212112222212221212222212112111211211111111111111111111111111", "positions_angstrom": [[6.141, 8.973, 7.642], [10.397, 4.743, 17.07], [9.391, 1.949, 9.402], [10.166, 5.298, 6.596], [0.787, 7.746, 10.3], [6.963, 2.756, 8.754], [8.32, 3.207, 9.531], [2.345, 5.463, 13.621], [1.742, 6.793, 5.824], [4.598, 8.953, 10.867], [8.683, 5.002, 7.202], [8.586, 0.26, 11.396], [6.578, 3.053, 11.987], [2.438, 2.461, 12.69], [5.403, 3.307, 6.797], [3.148, 7.397, 8.001], [1.824, 9.548, 8.325], [3.17, 6.574, 6.596], [3.683, 3.306, 8.774], [4.172, 9.455, 9.391], [5.88, 9.797, 11.492], [9.466, 3.68, 14.008], [9.441, 6.271, 11.752], [3.996, 3.312, 10.407], [4.891, 7.382, 10.633], [0.199, 6.823, 6.346], [8.494, 9.266, 6.918], [4.538, 7.1, 5.868], [6.724, 8.22, 5.347], [5.35, 2.589, 10.986], [5.097, 6.812, 16.207], [7.877, 6.436, 6.98], [0.592, 8.653, 8.912], [2.703, 2.609, 11.09], [10.077, 9.801, 9.395], [9.033, 0.419, 9.841], [0.355, 7.242, 11.799], [7.455, 9.69, 11.905], [7.638, 0.006, 9.156], [7.836, 6.713, 11.715], [3.455, 1.356, 13.296], [3.407, 5.007, 6.848], [8.854, 4.558, 8.775], [1.392, 6.149, 12.464], [5.357, 8.448, 6.285], [7.399, 6.588, 13.271], [4.016, 9.436, 6.627], [4.228, 4.879, 10.87], [8.147, 7.855, 6.136], [7.968, 3.675, 6.516], [6.979, 1.038, 6.809], [7.304, 10.127, 7.63], [7.704, 0.934, 14.08], [5.325, 5.893, 10.218], [7.648, 9.868, 13.565], [4.506, 4.257, 7.763], [0.11, 7.644, 7.748], [5.345, 5.358, 8.677], [7.893, 8.268, 11.302], [3.329, 9.028, 8.075], [9.567, 7.525, 5.368], [6.842, 2.643, 7.144], [7.914, 3.363, 11.078], [4.775, 9.216, 14.935], [3.434, 9.135, 11.976], [10.368, 2.418, 14.258], [2.715, 3.911, 13.303], [3.695, 6.229, 13.923], [6.891, 5.873, 10.705], [1.21, 4.216, 16.214], [0.034, 8.356, 12.905], [2.604, 4.129, 16.992], [10.274, 3.544, 24.652], [3.364, 9.962, 13.754], [10.138, 7.845, 20.677], [10.272, 10.234, 23.126], [5.022, 9.116, 22.839], [6.686, 2.446, 20.604], [4.982, 6.496, 20.452], [5.022, 6.394, 22.64], [5.023, 3.864, 22.83], [6.77, 3.545, 24.649], [6.814, 10.436, 21.0], [8.522, 9.119, 22.833], [6.803, 9.293, 19.175], [6.772, 4.983, 23.12], [10.274, 6.35, 24.591], [10.27, 1.101, 24.603], [8.48, 10.452, 19.043], [1.521, 9.114, 22.834], [6.812, 1.208, 15.43], [4.907, 5.079, 18.958], [1.521, 7.642, 24.223], [3.26, 5.191, 20.95], [3.042, 4.172, 19.043], [8.523, 3.869, 22.837], [8.563, 5.353, 18.93], [9.838, 7.285, 15.557], [5.188, 3.68, 15.416], [9.012, 6.352, 17.118], [5.03, 1.143, 22.642], [8.522, 6.396, 22.637], [3.269, 8.79, 24.653], [5.752, 2.545, 17.866], [3.335, 7.682, 20.749], [8.666, 7.887, 18.508], [5.057, 1.261, 20.588], [1.522, 2.395, 24.228], [8.515, 6.672, 20.532], [5.021, 7.643, 24.226], [1.353, 2.795, 18.916], [5.137, 0.002, 19.055], [10.274, 4.981, 23.12], [3.273, 6.348, 24.595], [1.526, 6.391, 22.637], [10.27, 8.791, 24.65], [3.272, 10.228, 23.125], [10.306, 9.311, 19.032], [6.771, 6.351, 24.594], [6.772, 8.792, 24.652], [8.523, 1.149, 22.642], [1.528, 1.429, 20.496], [1.524, 3.862, 22.833], [6.77, 5.274, 20.966], [3.273, 3.542, 24.65], [3.273, 4.98, 23.12], [8.521, 7.646, 24.222], [5.024, 2.397, 24.224], [3.275, 1.1, 24.595], [8.544, 1.387, 20.493], [1.518, 1.142, 22.645], [6.769, 7.758, 20.497], [10.173, 5.268, 20.996], [6.772, 10.234, 23.127], [10.251, 3.962, 19.377], [10.364, 0.031, 20.834], [1.414, 5.361, 19.148], [8.522, 2.396, 24.229], [3.303, 9.268, 17.097], [10.292, 2.55, 20.88], [6.776, 1.102, 24.602], [1.579, 0.176, 18.897], [3.234, 0.099, 21.035], [1.468, 6.769, 20.552], [6.192, 4.229, 12.952], [6.833, 3.988, 19.196], [5.383, 2.148, 16.197], [9.323, 1.093, 14.452], [1.696, 9.99, 14.775], [10.195, 9.236, 14.83], [10.495, 9.816, 16.953], [4.947, 8.486, 16.678], [8.655, 2.771, 18.963], [1.431, 8.084, 18.983], [5.002, 7.926, 18.643], [3.263, 9.227, 19.315], [9.23, 5.738, 14.127], [6.553, 9.224, 17.023], [7.759, 5.616, 15.837], [3.525, 2.505, 20.127], [1.758, 0.472, 16.779], [5.698, 5.618, 14.413], [0.806, 2.62, 15.651], [1.258, 5.23, 14.897], [7.019, 1.781, 12.926], [3.845, 1.283, 16.158], [0.899, 2.014, 13.059]]}, "structure_after_r2SCAN": {"cell_angstrom": [10.5, 10.5, 30.0], "elements": "O O O O O O Si Si O Si Si O Si Si O O O Si O O O O O Si O Si O O O O O O Si O O Si Si Si O Si O O O O Si O O O Si O O Si Si Si O Si O O O Si O Si O O O Si O O O Si O O O Hf O Hf O O Hf O O O O O Hf Hf O O O O O O Hf O Hf O O O O Hf O O O O O O Hf Hf Hf Hf O O Hf O O O Hf Hf O O O Hf O O O Hf Hf Hf O Hf O O O Hf Hf O O Hf O O O O O Hf O Lu W O O Lu O W O O O Lu Lu O O O Lu Lu O O O O O", "tags": "01001011010111000000111110000110010111011001010100001110001000111111111121122112221212221211211211112221111212112222212221212222212112111211211111111111111111111111111", "positions_angstrom": [[6.141, 8.973, 7.642], [10.273, 4.782, 16.868], [9.391, 1.949, 9.402], [10.166, 5.298, 6.596], [0.819, 7.747, 10.272], [6.963, 2.756, 8.754], [8.32, 3.204, 9.531], [2.353, 5.436, 13.508], [1.742, 6.793, 5.824], [4.586, 8.929, 10.86], [8.683, 5.002, 7.202], [8.588, 0.239, 11.392], [6.517, 3.017, 11.934], [2.36, 2.466, 12.616], [5.403, 3.307, 6.797], [3.148, 7.397, 8.001], [1.824, 9.548, 8.325], [3.17, 6.574, 6.596], [3.683, 3.306, 8.774], [4.172, 9.455, 9.391], [5.877, 9.742, 11.498], [9.394, 3.762, 13.852], [9.448, 6.18, 11.555], [3.958, 3.319, 10.395], [4.894, 7.367, 10.622], [0.199, 6.823, 6.346], [8.494, 9.266, 6.918], [4.538, 7.1, 5.868], [6.724, 8.22, 5.347], [5.295, 2.551, 10.932], [5.008, 6.841, 16.059], [7.877, 6.436, 6.98], [0.592, 8.653, 8.912], [2.621, 2.662, 11.026], [10.077, 9.801, 9.395], [9.035, 0.419, 9.841], [0.36, 7.112, 11.701], [7.459, 9.649, 11.877], [7.638, 0.006, 9.156], [7.869, 6.688, 11.6], [3.367, 1.328, 13.16], [3.407, 5.007, 6.848], [8.854, 4.558, 8.775], [1.442, 6.029, 12.268], [5.357, 8.448, 6.285], [7.443, 6.585, 13.15], [4.016, 9.436, 6.627], [4.212, 4.876, 10.86], [8.147, 7.855, 6.136], [7.968, 3.675, 6.516], [6.979, 1.038, 6.809], [7.304, 10.127, 7.63], [7.628, 0.936, 14.027], [5.317, 5.879, 10.216], [7.669, 9.844, 13.543], [4.506, 4.257, 7.763], [0.11, 7.644, 7.748], [5.345, 5.358, 8.677], [7.931, 8.258, 11.223], [3.329, 9.028, 8.075], [9.567, 7.525, 5.368], [6.842, 2.643, 7.144], [7.881, 3.323, 11.069], [4.699, 9.251, 14.78], [3.376, 9.097, 11.913], [10.269, 2.486, 14.117], [2.702, 3.864, 13.308], [3.689, 6.222, 13.795], [6.898, 5.853, 10.624], [1.108, 4.269, 16.055], [-0.043, 8.078, 12.922], [2.5, 4.179, 16.827], [10.092, 3.595, 24.454], [3.246, 9.96, 13.662], [9.961, 7.902, 20.503], [10.09, 10.285, 22.929], [4.84, 9.167, 22.642], [6.513, 2.491, 20.429], [4.811, 6.549, 20.264], [4.84, 6.445, 22.442], [4.841, 3.915, 22.632], [6.588, 3.596, 24.452], [6.633, 10.484, 20.803], [8.34, 9.17, 22.636], [6.635, 9.338, 19.01], [6.59, 5.034, 22.923], [10.093, 6.401, 24.394], [10.088, 1.152, 24.406], [8.304, 10.495, 18.862], [1.339, 9.165, 22.637], [6.73, 1.202, 15.37], [4.744, 5.123, 18.774], [1.339, 7.693, 24.026], [3.084, 5.23, 20.755], [2.887, 4.215, 18.876], [8.341, 3.92, 22.64], [8.412, 5.38, 18.762], [9.785, 7.352, 15.536], [5.184, 3.695, 15.32], [8.874, 6.383, 16.996], [4.848, 1.194, 22.445], [8.34, 6.448, 22.44], [3.087, 8.841, 24.456], [5.552, 2.54, 17.772], [3.151, 7.715, 20.556], [8.49, 7.929, 18.348], [4.88, 1.303, 20.39], [1.34, 2.446, 24.031], [8.347, 6.723, 20.358], [4.84, 7.694, 24.029], [1.193, 2.82, 18.704], [4.96, 0.037, 18.861], [10.092, 5.032, 22.923], [3.091, 6.399, 24.398], [1.345, 6.442, 22.44], [10.088, 8.843, 24.453], [3.09, 10.28, 22.928], [10.134, 9.365, 18.854], [6.589, 6.402, 24.397], [6.59, 8.844, 24.455], [8.341, 1.2, 22.445], [1.368, 1.471, 20.307], [1.342, 3.913, 22.636], [6.594, 5.323, 20.777], [3.091, 3.593, 24.453], [3.091, 5.031, 22.923], [8.339, 7.698, 24.025], [4.842, 2.448, 24.027], [3.093, 1.151, 24.397], [8.369, 1.434, 20.3], [1.336, 1.193, 22.448], [6.594, 7.803, 20.323], [10.003, 5.319, 20.803], [6.59, 10.286, 22.93], [10.092, 3.985, 19.198], [10.192, 0.082, 20.636], [1.246, 5.386, 18.964], [8.341, 2.447, 24.032], [3.155, 9.309, 16.897], [10.128, 2.598, 20.69], [6.595, 1.153, 24.405], [1.418, 0.209, 18.712], [3.058, 0.138, 20.835], [1.284, 6.803, 20.359], [6.119, 4.212, 12.861], [6.668, 4.036, 19.034], [5.271, 2.147, 16.084], [9.235, 1.175, 14.354], [1.544, 10.033, 14.622], [10.058, 9.266, 14.721], [10.328, 9.913, 16.782], [4.812, 8.513, 16.528], [8.486, 2.804, 18.767], [1.236, 8.111, 18.781], [4.839, 7.964, 18.469], [3.081, 9.254, 19.12], [9.314, 5.845, 14.029], [6.406, 9.277, 16.868], [7.685, 5.661, 15.664], [3.341, 2.547, 19.962], [1.609, 0.565, 16.615], [5.734, 5.636, 14.326], [0.71, 2.679, 15.499], [1.192, 5.291, 14.738], [6.896, 1.715, 12.856], [3.704, 1.344, 15.966], [0.804, 2.057, 12.931]]}, "run_times": ["melt and quench of 2 cells with the learned potential PET-MAD, 64 runs (167 atoms): 3,317 to 6,830 s each on 4 vCPUs (AMD EPYC).", "r²SCAN relaxation, 128 runs (167 atoms): 148 to 882 s each on 16 vCPUs (AMD EPYC, Intel Xeon).", "HSE06 single point, 4 runs (167 atoms): 535 to 853 s each on 16 vCPUs (AMD EPYC, Intel Xeon)."]}